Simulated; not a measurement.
{"formula": "AgInTe2", "space_group": "I-42d", "property": "the electronic permittivity and Born charges in a chosen functional, on the same structure", "method": {"name": "the electrons' response, starting from the crystal as relaxed in r²SCAN+rVV10", "program": "our DFT code", "settings": {"functional": "hse06"}, "as_run": ["Our DFT code calculated the response to a field by perturbation theory in HSE06, on the structure from r²SCAN+rVV10."], "in_general": "Perturbation theory in the chosen functional, with no U, gives the electrons' response to a uniform field, with local fields and exchange and correlation. The structure and magnetic order stay the ground state's, so a difference between functionals is the electrons' alone. Against about 20 crystals' measurements, the mean permittivity in PBEsol was typically 10% high, in r²SCAN 4% high and in HSE06 2% off, more at narrow gaps. Our DFT code, or in a repeat VASP, gives the permittivity and the Born charges, and our own scripts impose the crystal's symmetry and the charges' sum rule, and take square roots for the indices."}, "notes": ["Our DFT code calculated the response to a field by perturbation theory in HSE06, on the structure from r²SCAN+rVV10."], "caution": "Some of these results are doubtful; see the notes after them.", "structure": {"cell": {"a": 6.481, "c": 12.74}, "sites": [["Ag", "4a", 0, 0, 0], ["In", "4b", 0, 0, 0.5], ["Te", "8d", 0.2459, 0.25, 0.125]], "relaxed_in": "r²SCAN+rVV10", "starting_structure": "a measured one from the Crystallography Open Database"}, "values": {"electronic_permittivity_in_HSE06": null, "refractive_index_in_HSE06": null, "birefringence_in_HSE06": null}, "notes_on_the_results": {"notes": ["This tool's values are printed only as calculated, and are too unsure to count as results. The response to a field didn't converge with the k-points of our usual mesh, and no finer one was run.", "Electronic permittivity ε∞, with the ions held: 7.85 in the plane of a and b and 7.93 along c, with a mean of 7.88. Well below the gap and above the vibrations, the mean gives a refractive index of 2.807, and the birefringence is 0.015, with the higher index for a field along c.", "Born charges in e, as means over directions: Ag +1.15, In +2.78, Te −1.96 (principal values −2.62, −1.75 and −1.53)."]}, "run_times": {"this_calculation": ["Our DFT code, HSE06 single point (8 atoms, 32 k-points): 40 s on 16 vCPUs (Intel Xeon).", "Our DFT code, HSE06 DFPT permittivity and Born charges with their ground state (8 atoms, 32 k-points): 16 min on 32 vCPUs (Intel Xeon).", "Together these used 8.7 vCPU-hours."]}}